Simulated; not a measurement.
{"material": "amorphous SiO₂/largely crystalline HfO₂ with an oxide layer of 75% Tb and 25% P", "family": "dipole layers between amorphous silica and largely crystalline hafnia", "design": {"dopant": "Tb", "codopant": "P", "share": 25}, "added_cations_1e14_per_cm2": {"P": 1.81, "Tb": 5.44}, "method": "Learned potentials made this structure. NEP89 quenched the two films, and PET-MAD relaxed them, and then, with every mass set to 25 u, melted the middle of the stack at 5000 K, held it at 3200 K for 4.5 ps, cooled it to 1400 K in 9 ps and then to 100 K, and relaxed it. r²SCAN in our DFT code at 500 eV (PAW, Γ point, dipole correction) then relaxed it for up to 12 steps, towards 0.12 eV/Å. Atoms tagged 0 stayed where the potentials put them, and those tagged 2 moved as one body. The undoped stacks' and crystalline oxides' values were calculated beforehand in our DFT code, with the same PAW files. A threshold shift is the vacuum step of a blank, which is the same stack with a layer of HfO₂, less this stack's. The learned potential is poor for open 4f shells, so it melted Y in place of Tb, and only the DFT relaxation tells the two apart. There Tb is trivalent, with its 4f electrons held in the core, so their levels are left out of the gap. In trials with P alone, no chain of bonds joined the silica to the hafnia in 3 of 16 cells. The shift of such a cell is that of two separate faces with the oxide between them, and not of a bonded gate stack.", "check_against_measurements": "This method missed its check: for six elements, differences between mean shifts were 0.32 V off, where 0.25 was allowed and predicting no change gives 0.44. That supports a large change's direction, and not its size. The other quantities are unchecked. No measured shift was compared for P. No measured shift was compared for Tb.", "limits": "There is no silicon channel, gate metal or fixed charge, and the layer was put at the interface by hand. The potentials have no explicit long-range electrostatics. PET-MAD's energies favour large dipoles more than r²SCAN's do, so it probably exaggerates differences between layers. The slab's free faces can set its gap. The melt's height is fixed by an assumed volume for each oxide, which the added thickness mostly repeats.", "note": "This is one small glass. Its step scatters from glass to glass by 0.6 to 1.2 V, depending on the layer, so only the mean of many is a prediction. A state's shares are as our DFT code divides it among the atoms, and another division would give other shares.", "caution": "Some of these results are doubtful; see the notes after them.", "zero_of_the_shifts": "The blank only adds HfO₂ to HfO₂, which should shift nothing, yet its vacuum step lies 0.26 ± 0.05 V from that of the stack with no layer, for an unknown cause. So the zero of these shifts is unsure by about that much, and those from the blank were mostly more negative than the measured ones.", "threshold_shift_of_all_cells_V": {"mean": -0.314, "standard_error": 0.079, "cells": 126, "mean_from_the_stack_with_no_layer": -0.048}, "r2SCAN": {"vacuum_step_hafnia_less_silica_eV": -1.576, "slab_gap_eV": 4.05, "highest_filled_state_shares": {"O": 0.95, "Si": 0.0, "Hf": 0.03, "P": 0.0, "Tb": 0.02}, "lowest_empty_state_shares": {"O": 0.53, "Si": 0.0, "Hf": 0.42, "P": 0.0, "Tb": 0.05}, "threshold_shift_V": 0.486, "largest_force_left_eV_per_angstrom": 0.891, "dopants": {"P": {"effective_coordination_number": 3.97, "oxygen_bond_angstrom": 1.539, "share_of_its_oxygens_on_Si": 0.25, "share_of_its_oxygens_on_Hf": 0.38}, "Tb": {"effective_coordination_number": 4.87, "oxygen_bond_angstrom": 2.277, "share_of_its_oxygens_on_Si": 0.28, "share_of_its_oxygens_on_Hf": 0.66}}, "Si_O_Si_bridges": 43, "oxygens_on_one_Si": 10, "O_O_bonds": 0}, "structure_from_the_learned_potentials": {"cell_angstrom": [10.5, 10.5, 30.0], "elements": "O O O Si O O Si Si O O O O O O Si O O Si Si O O O Si O O Si Si Si Si O O O Si Si O O O O O O O O O Si O Si O O O O O O Si Si Si O Si O Si O Si O O Si O Si Si O O O O O O O Hf Hf O O O Hf O O O Hf O Hf Hf O O O O Hf O Hf O O Hf O Hf O Hf O O Hf O Hf O O O O O O Hf O O O O Hf Hf Hf O O O O O Hf O Hf O O O Hf Hf Hf O O Hf O Hf O O O O O O O P O Tb Tb O O Tb O O O O O Tb O O Tb O P Tb O", "tags": "0101010001001100011110011111000000101000011100110011001110000000111100112121111221111222211111112111122221221222211122112221111212112112212211211111111111111111111111", "positions_angstrom": [[1.491, 1.993, 8.956], [2.326, 4.303, 10.358], [9.067, 2.102, 5.45], [2.816, 8.511, 14.832], [9.126, 8.83, 7.608], [2.682, 8.089, 10.622], [10.117, 4.784, 8.332], [3.852, 3.66, 6.619], [1.049, 8.034, 7.674], [5.956, 9.646, 12.247], [8.272, 7.332, 5.607], [5.706, 0.946, 8.177], [7.353, 2.019, 10.03], [0.343, 10.087, 9.203], [5.2, 6.271, 7.234], [8.322, 10.027, 5.412], [3.523, 3.583, 8.179], [0.702, 0.96, 9.94], [0.946, 4.748, 11.177], [10.331, 4.713, 9.935], [5.355, 8.183, 10.224], [2.605, 4.09, 5.707], [10.39, 8.672, 8.61], [1.686, 0.654, 11.178], [9.106, 6.068, 11.806], [8.523, 2.084, 11.147], [6.59, 9.072, 10.888], [7.864, 5.007, 12.13], [1.323, 4.971, 6.081], [8.034, 4.657, 5.804], [4.728, 7.453, 6.228], [4.507, 6.543, 8.681], [7.152, 0.854, 8.928], [3.943, 8.838, 6.524], [3.986, 10.286, 10.278], [4.949, 4.838, 6.529], [6.567, 5.228, 11.248], [9.481, 3.463, 7.628], [6.614, 1.457, 5.731], [8.233, 0.871, 7.709], [0.058, 4.29, 5.342], [7.232, 9.979, 9.744], [3.728, 1.007, 12.731], [3.867, 8.797, 9.692], [1.112, 4.947, 7.709], [1.286, 8.006, 6.062], [9.887, 1.734, 10.401], [3.715, 2.254, 10.411], [4.82, 10.1, 6.097], [6.773, 6.34, 7.495], [8.511, 3.508, 11.87], [9.865, 7.64, 9.729], [9.26, 3.594, 6.011], [5.319, 1.043, 6.587], [2.702, 3.009, 9.413], [1.495, 6.187, 11.718], [3.308, 0.906, 11.228], [9.29, 6.03, 7.692], [9.034, 8.709, 5.983], [0.013, 8.662, 5.334], [8.076, 6.075, 6.611], [2.578, 8.879, 5.673], [1.52, 6.485, 5.584], [8.101, 0.973, 6.086], [9.151, 1.801, 14.529], [1.655, 7.775, 11.911], [9.342, 7.569, 11.254], [0.106, 8.327, 11.976], [3.565, 8.89, 8.103], [4.25, 2.17, 6.191], [6.777, 2.127, 13.743], [7.846, 8.188, 11.434], [6.943, 5.431, 23.96], [0.414, 1.893, 21.908], [4.231, 5.668, 24.06], [0.899, 8.601, 19.513], [7.423, 10.33, 14.373], [0.309, 3.818, 16.41], [8.028, 0.698, 16.768], [4.347, 1.766, 24.099], [8.255, 0.317, 24.102], [4.581, 2.558, 15.484], [9.49, 9.873, 19.495], [7.924, 8.646, 20.09], [2.282, 8.236, 13.32], [7.012, 7.359, 23.273], [1.449, 3.624, 22.491], [5.309, 7.381, 24.493], [0.028, 3.548, 24.079], [7.266, 9.07, 18.168], [8.408, 0.918, 12.311], [9.42, 2.15, 17.073], [10.008, 4.411, 19.208], [9.937, 1.157, 20.165], [8.486, 1.379, 21.719], [1.218, 5.912, 17.99], [9.605, 9.139, 23.895], [1.871, 7.356, 20.885], [1.448, 3.873, 18.809], [3.127, 4.095, 17.743], [6.951, 0.568, 18.487], [8.071, 8.117, 24.666], [8.358, 6.241, 22.129], [9.221, 5.168, 23.654], [5.738, 2.015, 22.666], [5.577, 8.129, 13.521], [2.761, 2.175, 23.018], [4.941, 5.455, 22.245], [6.804, 10.36, 20.433], [2.377, 5.081, 23.497], [3.026, 0.057, 24.259], [8.53, 9.072, 22.184], [6.433, 3.937, 22.512], [6.53, 7.174, 20.187], [3.388, 9.519, 21.952], [2.076, 3.815, 20.619], [10.304, 6.828, 24.139], [4.22, 8.995, 23.729], [3.203, 6.465, 17.648], [5.986, 5.459, 19.015], [4.678, 3.716, 24.574], [5.539, 0.076, 24.22], [8.066, 3.355, 23.558], [4.116, 5.995, 19.488], [1.195, 10.336, 20.538], [8.842, 5.54, 20.308], [7.091, 4.372, 20.672], [9.432, 1.86, 23.436], [8.466, 1.929, 18.92], [0.253, 0.411, 24.047], [2.899, 8.208, 18.684], [4.542, 2.741, 17.356], [6.875, 0.175, 22.594], [9.777, 5.386, 17.3], [2.883, 7.237, 15.781], [2.924, 7.409, 23.955], [1.734, 0.279, 22.526], [6.762, 7.554, 14.922], [1.34, 6.886, 22.748], [5.845, 8.83, 22.326], [9.658, 7.384, 19.884], [0.007, 5.141, 21.986], [0.882, 8.855, 22.862], [5.079, 0.968, 18.057], [0.509, 2.086, 18.691], [5.277, 6.146, 17.179], [7.942, 1.16, 13.807], [0.577, 3.917, 12.483], [4.611, 5.851, 10.722], [4.131, 7.927, 20.501], [6.062, 3.697, 18.022], [8.941, 6.679, 16.114], [8.132, 8.874, 16.075], [8.434, 3.904, 16.379], [4.311, 9.187, 14.638], [0.62, 9.074, 17.51], [2.028, 9.769, 15.523], [4.655, 6.706, 12.692], [6.986, 5.513, 15.804], [0.418, 0.866, 16.435], [10.09, 9.295, 15.26], [9.801, 3.868, 14.24], [7.853, 4.995, 13.763], [0.618, 9.882, 16.202], [5.04, 0.909, 14.283], [7.982, 5.759, 18.425]]}, "structure_after_r2SCAN": {"cell_angstrom": [10.5, 10.5, 30.0], "elements": "O O O Si O O Si Si O O O O O O Si O O Si Si O O O Si O O Si Si Si Si O O O Si Si O O O O O O O O O Si O Si O O O O O O Si Si Si O Si O Si O Si O O Si O Si Si O O O O O O O Hf Hf O O O Hf O O O Hf O Hf Hf O O O O Hf O Hf O O Hf O Hf O Hf O O Hf O Hf O O O O O O Hf O O O O Hf Hf Hf O O O O O Hf O Hf O O O Hf Hf Hf O O Hf O Hf O O O O O O O P O Tb Tb O O Tb O O O O O Tb O O Tb O P Tb O", "tags": "0101010001001100011110011111000000101000011100110011001110000000111100112121111221111222211111112111122221221222211122112221111212112112212211211111111111111111111111", "positions_angstrom": [[1.491, 1.993, 8.956], [2.335, 4.292, 10.337], [9.067, 2.102, 5.45], [2.935, 8.474, 14.694], [9.126, 8.83, 7.608], [2.669, 8.013, 10.564], [10.117, 4.784, 8.332], [3.852, 3.66, 6.619], [1.049, 8.034, 7.674], [5.958, 9.779, 12.151], [8.272, 7.332, 5.607], [5.706, 0.946, 8.177], [7.312, 2.019, 10.028], [0.392, 10.056, 9.24], [5.2, 6.271, 7.234], [8.322, 10.027, 5.412], [3.523, 3.583, 8.179], [0.709, 0.962, 9.943], [0.963, 4.726, 11.149], [10.33, 4.728, 9.93], [5.346, 8.24, 10.163], [2.605, 4.09, 5.707], [10.39, 8.672, 8.61], [1.636, 0.742, 11.238], [9.01, 6.036, 11.766], [8.528, 2.055, 11.093], [6.572, 9.115, 10.845], [7.76, 4.956, 11.982], [1.323, 4.971, 6.081], [8.034, 4.657, 5.804], [4.728, 7.453, 6.228], [4.507, 6.543, 8.681], [7.152, 0.854, 8.928], [3.943, 8.838, 6.524], [3.867, 10.269, 10.348], [4.949, 4.838, 6.529], [6.52, 5.118, 11.029], [9.481, 3.463, 7.628], [6.614, 1.457, 5.731], [8.233, 0.871, 7.709], [0.058, 4.29, 5.342], [7.291, 9.958, 9.696], [3.7, 1.08, 12.809], [3.838, 8.813, 9.694], [1.112, 4.947, 7.709], [1.286, 8.006, 6.062], [9.86, 1.737, 10.293], [3.718, 2.234, 10.418], [4.82, 10.1, 6.097], [6.773, 6.34, 7.495], [8.499, 3.474, 11.83], [9.815, 7.653, 9.724], [9.26, 3.594, 6.011], [5.319, 1.043, 6.587], [2.716, 2.991, 9.415], [1.51, 6.157, 11.712], [3.27, 0.931, 11.305], [9.29, 6.03, 7.692], [9.034, 8.709, 5.983], [0.013, 8.662, 5.334], [8.076, 6.075, 6.611], [2.578, 8.879, 5.673], [1.52, 6.485, 5.584], [8.101, 0.973, 6.086], [9.226, 1.684, 14.407], [1.637, 7.753, 11.864], [9.288, 7.548, 11.244], [0.074, 8.254, 11.976], [3.565, 8.89, 8.103], [4.25, 2.17, 6.191], [6.857, 1.843, 13.789], [7.79, 8.184, 11.462], [6.708, 5.503, 23.694], [0.164, 1.97, 21.639], [3.996, 5.74, 23.793], [0.682, 8.625, 19.258], [7.686, 9.989, 14.147], [0.199, 3.684, 16.265], [8.104, 0.476, 16.501], [4.112, 1.837, 23.833], [8.02, 0.388, 23.835], [4.898, 3.131, 15.254], [9.317, 9.876, 19.245], [7.712, 8.699, 19.827], [2.347, 8.265, 13.198], [6.777, 7.43, 23.007], [1.213, 3.696, 22.224], [5.074, 7.453, 24.226], [-0.207, 3.62, 23.813], [7.183, 8.995, 17.875], [8.465, 0.837, 12.19], [9.399, 2.018, 16.793], [9.838, 4.364, 19.058], [9.687, 1.178, 19.91], [8.228, 1.427, 21.452], [1.039, 5.829, 17.757], [9.37, 9.21, 23.628], [1.644, 7.414, 20.63], [1.265, 3.83, 18.585], [2.939, 4.036, 17.499], [6.831, 0.482, 18.007], [7.836, 8.188, 24.4], [8.123, 6.313, 21.862], [8.986, 5.24, 23.387], [5.503, 2.086, 22.4], [5.876, 8.277, 13.528], [2.526, 2.246, 22.751], [4.706, 5.527, 21.978], [6.566, 10.402, 20.03], [2.141, 5.152, 23.23], [2.79, 0.129, 23.992], [8.295, 9.143, 21.918], [6.198, 4.008, 22.245], [6.312, 7.232, 19.949], [3.162, 9.602, 21.689], [1.926, 3.823, 20.383], [10.069, 6.9, 23.873], [3.985, 9.066, 23.463], [3.005, 6.407, 17.44], [5.817, 5.52, 18.809], [4.443, 3.787, 24.308], [5.304, 0.147, 23.953], [7.831, 3.427, 23.292], [3.927, 5.992, 19.264], [0.977, 10.376, 20.282], [8.691, 5.576, 20.066], [6.906, 4.459, 20.437], [9.197, 1.932, 23.17], [8.279, 1.842, 18.565], [0.018, 0.482, 23.78], [2.685, 8.205, 18.43], [4.495, 2.869, 17.092], [6.64, 0.247, 22.327], [9.599, 5.25, 17.063], [2.874, 7.166, 15.578], [2.689, 7.48, 23.689], [1.499, 0.35, 22.26], [6.796, 7.428, 15.025], [1.105, 6.957, 22.481], [5.61, 8.901, 22.06], [9.464, 7.41, 19.617], [-0.219, 5.218, 21.719], [0.647, 8.926, 22.596], [5.13, 0.971, 17.082], [0.35, 2.025, 18.467], [5.061, 5.998, 16.96], [8.061, 0.92, 13.716], [0.58, 3.884, 12.431], [4.558, 5.91, 10.749], [3.909, 7.94, 20.28], [5.96, 3.635, 18.019], [9.139, 6.38, 15.594], [8.4, 8.622, 15.937], [8.297, 3.76, 16.188], [4.411, 9.18, 14.549], [0.348, 8.939, 17.19], [2.145, 9.694, 15.478], [4.949, 6.884, 12.669], [6.704, 5.259, 15.578], [0.51, 0.782, 16.253], [10.243, 9.294, 14.862], [9.675, 3.918, 14.09], [7.621, 4.91, 13.592], [0.66, 9.812, 15.935], [4.981, 1.047, 14.467], [7.835, 5.809, 18.11]]}, "notes_on_the_results": {"known_limit": "Where our DFT code holds a lanthanide's 4f shell in the core, it uses pslibrary's PAW files with an added f projector. That projector was set by agreement with VASP, so a repeat in VASP isn't wholly independent. "}, "run_times": ["melt and quench of 2 cells with the learned potential PET-MAD, 64 runs (166 atoms): 2,420 to 5,360 s each on 4 vCPUs (AMD EPYC, Intel Xeon).", "r²SCAN relaxation in our DFT code, 128 runs (166 atoms): 146 to 1,028 s each on 16 vCPUs (AMD EPYC, Intel Xeon).", "HSE06 single point in our DFT code, 4 runs (166 atoms): 544 to 955 s each on 16 vCPUs (AMD EPYC, Intel Xeon)."]}